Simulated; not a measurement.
{"formula": "RbPu3I8", "space_group": "R-3m", "property": "magnetic ground state among collinear orders", "method": {"name": "r²SCAN+rVV10", "program": "dft", "known_error": "On compounds of Ce, Yb and the actinides in our tests, it told rightly whether a magnet has a net moment or is an antiferromagnet in 29 of 41, and gave moments to 30 of 43 that have no magnetic order."}, "notes": ["The moments are spins alone, and a site's is that within a sphere whose radius is about 0.4 of its atom's shortest bond.", "A label such as I1 counts that element's sites, in the structure's order.", "The values with spin–orbit coupling rest on a further run, with no atom moved and the spins started along c. All the others leave it out. A small change in an actinide's spin doesn't show that the coupling matters little.", "The polarisation is averaged over about 0.1 eV.", "A partly filled 5f shell has several states in r²SCAN, and a calculation can end in one that is up to 0.1 eV per atom above the lowest, with another gap and another ranking of the magnetic orders. In our tests, r²SCAN's volumes for metals with moments on plutonium ran from 6% too small to 10% too large. In our tests, r²SCAN put plutonium's dihalides, Pu₂Cl₅ and Pu₂Br₅ 50 to 150 meV per atom below mixtures of the metal and the trihalide. That is doubtful, since a study of the phase diagram of Pu and PuCl₃ found no lower chloride (Los Alamos report LADC-5728).", "The moments on plutonium are the spins alone, without the orbital moment, which opposes the spin and is usually as large or larger. The real moments on plutonium, and their order, may be quite different, and in many such metals they vanish. With five 5f electrons plutonium's real moment is about 1 μB at most, and with six it is zero, so a larger spin here doesn't mean a larger real moment.", "Without a U, r²SCAN+rVV10 can turn an insulating oxide or halide with moments into a metal.", "r²SCAN+rVV10 can give a metal moments that are too large, or that the real one lacks, and can choose the wrong order."], "caution": "Some of these results are doubtful; see the notes after them.", "structure": {"cell": {"a": 9.541, "c": 20.666}, "sites": [["Rb", "3a", 0, 0, 0], ["Pu", "9e", 0.5, 0, 0], ["I", "6c", 0, 0, 0.2479], ["I", "18h", 0.1524, 0.8476, 0.581]], "relaxed_in": "r²SCAN+rVV10", "starting_structure": "a calculated one from the Alexandria database"}, "values": {"magnetic_order": "ferromagnetic", "kind_of_order_is_decided_in_this_method": false, "net_moment_μB_per_formula_unit": 17.0, "magnetisation_T": 0.36, "site_moments_μB": {"Pu": 5.43, "I1": -0.04, "I2": -0.03}, "spin_polarisation_at_fermi_level_percent": 100, "whole_band_gap_of_the_insulating_spin_eV": 4.04, "with_spin_orbit": {"sizes_of_spin_moments_μB": {"Pu": 5.26}, "net_spin_moment_μB_per_formula_unit": 16.6}, "without_it_on_the_same_k_points": {"sizes_of_spin_moments_μB": {"Pu": 5.43}, "net_spin_moment_μB_per_formula_unit": 17.0}, "list_of_orders": [{"order": "parallel spins", "energy_meV_per_magnetic_atom": 0}, {"order": "spins opposed in none of the Pu–Pu pairs at 4.77 Å and all at 7.42 Å", "energy_meV_per_magnetic_atom": 0.6}, {"order": "spins opposed in 2/3 of the Pu–Pu pairs at 4.77 Å and 2/3 at 7.42 Å", "energy_meV_per_magnetic_atom": 3.7}, {"order": "spins opposed in 2/3 of the Pu–Pu pairs at 4.77 Å and 1/3 at 7.42 Å", "energy_meV_per_magnetic_atom": 8.2}]}, "ground_state": {"method": "r²SCAN+rVV10", "program": "dft", "energy_above_hull_meV_per_atom": 43}, "notes_on_the_results": {"notes": ["By their coarse meshes of k-points, the list's energies can be several meV off.", "The magnetic order is undecided, since the lowest states are too close to rank with confidence. One of them has opposed spins and no net moment, and the values are for another.", "This is the lowest state found from eight collinear starts. The list's distances and energies, per Pu, are from rougher runs with fewer k-points, on the structure relaxed from parallel spins. With the full k-points, and relaxed only where that promised a gain, the best other state lies 0.7 meV per Pu higher.", "The ground state's Fermi level lies less than 0.1 eV below a gap of about 0.4 eV, with 1 hole between them for every 12 atoms. It is a half-metal, with its gap in the minority spin. DFT can miss strong correlation in the 5f bands of plutonium, so the real states at the Fermi level may be quite different."]}}